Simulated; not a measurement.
{"formula": "ScMgGe2", "space_group": "P4/mmm", "property": "optical response and colour of a metal", "method": {"name": "r²SCAN", "program": "dft", "known_error": "In our tests on 21 metals, its reflectance near 633 nm missed the measured one by 4 percentage points in the median, but by 19 to 28 in copper, TiN and AuAl₂, and in an earlier test by 38 in VN."}, "notes": ["The spectrum is that of independent particles, without local fields or spin–orbit coupling. The free electrons' damping isn't calculated, but taken as 0.1 eV. The transitions between bands are smeared by 0.1 eV, and their lifetimes, which would smooth peaks and dips, are left out.", "A reflectance is a flat surface's at normal incidence, and the colour is that of its mirror reflection in daylight. They and ε are means over polarisations. The film is free-standing and has that mean ε, and the sunlight is AM1.5G. The sphere is far smaller than the wavelength, and a value for a range is a mean over photon energy.", "The lowest plasmon is taken as the first energy at which ε₁ rises through zero with an ε₂ under 2, or under 5 if that zero is sharp. The strongest peak of energy loss can lie far higher. Over 8 eV ε₁ often grazes zero, so the plasmon can be many eV wide, and another zero could have counted. Its energy hasn't been tested against measurement."], "values": {"unscreened_plasma_energy_of_free_electrons_eV": 7.1, "least_unscreened_plasma_energy_over_polarisations_eV": 5.75, "polarisation_of_plasmon_and_onset": "across c", "lowest_plasmon_eV": 15.56, "interband_onset_eV": null, "reflectance_percent": {"450 nm": 58, "550 nm": 63, "633 nm": 66, "650 nm": 67}, "permittivity_at_633_nm": {"ε1": -11, "ε2": 17}, "interband_ε2": {"0.5 eV": 48, "0.75 eV": 50, "1 eV": 37, "1.25 eV": 31, "1.5 eV": 20, "2 eV": 16, "3 eV": 12, "5 eV": 10}, "plasmonic_quality_−ε1/ε2_at_633_nm": 0.66, "colour_CIELAB": {"L*": 83, "a*": 1, "b*": 4, "C*": 4}, "sunlight_absorbed_by_an_opaque_piece_percent": 29, "daylight_through_a_10_nm_film_percent": 26, "width_of_hyperbolic_range_eV": 0.0, "absorption_of_a_small_sphere_in_water_um2_per_um3": {"400 to 700 nm": 16, "700 to 1350 nm": 3.8}, "mean_interband_ε2_from_800_to_2500_nm": 37}, "structure": {"cell": {"a": 4.357, "c": 3.879}, "sites": [["Sc", "1a", 0, 0, 0], ["Mg", "1c", 0.5, 0.5, 0], ["Ge", "2e", 0, 0.5, 0.5]], "relaxed_in": "r²SCAN", "starting_structure": "a calculated one from the Alexandria database"}, "ground_state": {"method": "r²SCAN", "program": "dft", "energy_above_hull_meV_per_atom": 150, "magnetic_order": "none"}, "notes_on_the_results": {"notes": ["The free electrons' plasma energy is 7.10 eV (7.7 across c and 5.8 along c). The plasmon is given for light polarised across c, where the crystal conducts best. With the transitions between bands, the lowest plasmon lies at 15.56 eV, where that polarisation's ε₁ rises through zero and ε₂, with the free electrons' part, is 0.16.", "Up to 8 eV, the mean ε₂ of the transitions between bands has a local peak of 10 at 5.2 eV. For light polarised across c, the ε₂ of the transitions between bands is already over 1 at 0.3 eV, the lowest energy that is looked at, so no onset is given. A clear window, in which it stays under 1 just above the plasmon, is looked for only where the plasmon lies under 5 eV.", "At 633 nm, by axis, ε is −16 + 17i across c and −1.1 + 17i along c. Depending on the polarisation, it reflects 73% across c and 52% along c, a contrast of 21 points.", "The absorption of a small sphere of it in water has no strong, clear peak between 0.5 and 5 eV, but rises to 54 μm² per μm³ by 5 eV. The sphere's plasmon needs ε₁ near −3.5 and a small ε₂.", "From 3.92 eV to 5.08 eV, ε₁ is negative for one polarisation and positive for another, and that is the widest of several such stretches. But to count as hyperbolic it has to be larger in size than ε₂ in both, and no such range is 0.05 eV wide. Within that stretch it comes nearest at 4.12 eV, where ε is −5.7 + 8.7i across c and 2.1 + 8.8i along c."]}, "run_times": {"this_property": ["r²SCAN single point with independent-particle optics (4 atoms, 784 k-points, 392-point k-mesh for the optics, 54 bands, k·p interpolation between the k-points): 25 s on 4 vCPUs (AMD EPYC)."]}}